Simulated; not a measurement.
{"formula": "Sr4MgAu", "space_group": "P2_1/m", "property": "magnetic moments under pressure", "method": {"name": "r²SCAN, from cells of slightly less and more volume with the shape and atoms relaxed, at 0 K", "program": "dft", "known_error": "In our tests of r²SCAN on three strongly magnetic metals, the net moment's fall with pressure was within 12% of the measured one in two of them, but three times too small in YFe₂, and in 29 crystals whose d ln m/d ln V was 1 or more, another meta-GGA found no magnetic order in half, and typically differed by a factor of two in the rest."}, "notes": ["The values leave out spin–orbit coupling."], "caution": "Some of these results are doubtful; see the notes after them.", "values": {"log_moment_slope_with_log_volume": 0.26, "hydrostatic_bulk_modulus_GPa": 17.1}, "structure": {"cell": {"a": 6.389, "b": 8.218, "c": 9.465, "beta": 101.62}, "sites": [["Sr", "2e", 0.1192, 0.25, 0.0556], ["Sr", "2e", 0.7838, 0.25, 0.6376], ["Sr", "4f", 0.3403, 0.5145, 0.7611], ["Mg", "2e", 0.2212, 0.25, 0.4299], ["Au", "2e", 0.6111, 0.25, 0.9603]], "relaxed_in": "r²SCAN", "starting_structure": "a calculated one from the Alexandria database"}, "ground_state": {"method": "r²SCAN", "program": "dft", "energy_above_hull_meV_per_atom": 67, "magnetic_order": "ferromagnetic", "kind_of_order_is_decided_in_this_method": false}, "notes_on_the_results": {"notes": ["With 2% less and more volume (steps of 0.02 in ln V), and the shape and atoms relaxed, in the same magnetic order, the pressure changes by +0.35 and −0.33 GPa, which is a bulk modulus of 17.1 GPa. Each 1% of volume changes a by 0.23%, b by 0.57% and c by 0.20%, and the angles too.", "The integral of the spin density's size, which is 0.21 μB per atom, changes by −0.62% when squeezed and by +0.42% when stretched, so d ln m/d ln V is 0.26. The net moment changes by +0.003 and −0.003 μB per formula unit.", "Its elastic constants didn't settle whether the structure is mechanically stable, and these results are for it with its symmetry kept.", "The remaining notes are on the crystal's structure and ground state.", "The magnetic order is undecided, since no order with opposed spins was tried. DFT often gives a metal weak moments that the real one lacks, so this one's may not be real."]}, "run_times": {"this_property": ["r²SCAN relaxation in a fixed cell, 9 runs (12 atoms, 180 k-points, spin-polarised): from 2.3 min (2 steps) to 5.2 min (3 steps) on 16 vCPUs (Intel Xeon), summing to 33 min."]}}